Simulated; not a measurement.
{"formula": "Sr2CuO2Br", "space_group": "R-3m", "property": "point defect", "of": {"defect": "Ce on Sr's site"}, "method": {"name": "r²SCAN supercell at one k-point, searched from several starting structures in PBEsol, relaxed in VASP, given its energies by single points in our DFT code, corrected for its size, and set against HSE06's band edges", "program": "VASP 6.6.1 for the supercells' structures, with our DFT code for their energies, our DFT code for the band edges and the permittivity, and pydefect 0.10.1 for the correction", "known_error": "Levels of a 4f shell weren't checked against measurement, but in r²SCAN Eu's lay 1.1 and 2.9 eV nearer the valence band, in two crystals, than an empirical model of spectra puts them; formation energies were 0.5 eV off for Schottky and Frenkel pairs, nearly all in halides, and a like calculation of neutral oxygen vacancies was 0.8 eV off. All those tests but the oxygen vacancies' had VASP's energies for the supercells, and not our DFT code's. The cells weren't relaxed again in our DFT code, which would usually change the energies only slightly. A capture's relaxation and emission peak are more sensitive to that."}, "notes": ["Where Ce has a partly filled d or f shell, its levels are less sure, since r²SCAN misplaces such a shell. Spin–orbit coupling is left out, though it is strong in the f shell of Ce.", "The remaining notes are on the crystal's structure and ground state.", "r²SCAN puts Cu's and Ag's filled d levels too high, so such a compound's gap is typically 0.8 to 1.5 eV too narrow, and can close."], "caution": "Some of these results are doubtful; see the notes after them.", "structure": {"cell": {"a": 4.043, "c": 28.322}, "sites": [["Sr", "6c", 0, 0, 0.2475], ["Cu", "3a", 0, 0, 0], ["O", "6c", 0, 0, 0.0633], ["Br", "3b", 0, 0, 0.5]], "relaxed_in": "r²SCAN", "starting_structure": "a measured one from the Crystallography Open Database"}, "values": {"host_band_gap_eV": 4.18, "stable_charges": [2, 1, 0], "transition_levels": [{"charges": "+2/+1", "above_valence_band_eV": 1.01, "below_conduction_band_eV": 3.18}, {"charges": "+1/0", "above_valence_band_eV": 3.37, "below_conduction_band_eV": 0.82}], "formation_energy_with_fermi_level_at_valence_band_top_eV": {"+2": -0.62, "+1": 0.39, "0": 3.76, "-1": 8.03, "-2": 12.36, "-3": 16.97}, "formation_energy_with_fermi_level_in_mid_gap_eV": 2.48, "growth_for_these_energies": {"favours_the_defect": "most", "chemical_potentials_from_elements_at_0_K_eV": {"Ce": -7.56, "Sr": -4.15}, "in_equilibrium_with": ["elemental Cu", "solid Sr₄OBr₆ from the Materials Project", "solid Sr₂CeO₄ from the Materials Project", "solid Sr₂CuO₂Br₂ from the Materials Project"]}, "unpaired_electrons": {"+2": 0, "+1": 1, "0": 2}, "capture_of_a_carrier": {"charge_before": 2, "captures": "electron", "zero_phonon_line_eV": 3.18, "relaxation_energy_eV": null, "mean_phonon_energy_meV": null, "huang_rhys_factor": null, "classical_barrier_to_nonradiative_capture_eV": null, "emission_peak_if_radiative_eV": null, "emission_width_at_300_K_eV": null}}, "ground_state": {"method": "r²SCAN", "program": "our DFT code", "energy_above_hull_meV_per_atom": 0, "magnetic_order": "none"}, "notes_on_the_results": {"notes": ["Those differ slightly, which adds to the error of any difference between the runs, and can by itself fail a check.", "Charges from +2 to −4 were calculated, in a supercell of 48 atoms whose images lie 10.7 Å apart. There, at one mean-value k-point, away from Γ, VASP relaxed 33 defect structures with PBEsol, and then, with r²SCAN, the best at each charge that the defect held. A relaxation stops, often at its first step in the second functional, once it is predicted to gain under 4 meV more in the first or 8 meV in the second, and that gain is counted. One that runs out of steps may have up to 50 meV left. The size correction (after Kumagai and Oba) uses a static permittivity of 7.4.", "Aligned by the mean electrostatic potential, HSE06's valence-band top lies 1.10 eV below r²SCAN's, and its conduction-band bottom 0.23 eV above r²SCAN's, whose gap is 2.85 eV with the supercell's settings. Unless it is said below, a deep level stays put while those edges move, so its depth changes by that edge's shift.", "The formation energies and levels are from single points in our DFT code with r²SCAN, at the same k-point, on the structures that VASP relaxed: the perfect cell's and the defect's at charges of +2, +1, 0, −1, −2, −3 and −4. The elements' energies are our DFT code's too, as the chemical potentials are. The structures, the spins, the orbitals that decide which states count and the relaxation that follows a capture are VASP's. So are r²SCAN's own gap and band edges above.", "No negative state was found to be stable in the gap (though the crossing (0/−1) lies only 0.09 eV inside the conduction band).", "At a charge of +2, it has 3 O at 2.14 Å and 3 Br at 3.13 Å, where Sr had 3 O at 2.42 Å and 3 Br at 3.27 Å. At a charge of +1, with one unpaired electron and 96% of the atoms' spin on one Ce, it has 3 O at 2.26 Å and 3 Br at 3.22 Å, where Sr had 3 O at 2.42 Å and 3 Br at 3.27 Å. At a charge of 0, with two unpaired electrons and 81% of the atoms' spin on one Ce, it has 3 O at 2.29 Å and 3 Br at 3.36 Å, where Sr had 3 O at 2.42 Å and 3 Br at 3.27 Å.", "At a charge of +2 the defect can capture an electron from the conduction-band bottom, which frees 3.18 eV. The energy that the atoms then give to phonons is too sensitive to the small forces that were left on the initial structure, so it isn't given, and nor is what follows from it. Any error in HSE06's gap passes into these energies. Transitions within Ce's own d or f shells weren't calculated.", "With the Fermi level at the valence-band top, the formation energy is 21.73 eV at a charge of −4. By these runs that charge is never stable, and in a larger cell the defect may not keep it.", "Br₂ and O₂ are taken as no richer than at 1000 K and 1 bar, and all else is at 0 K. With the Fermi level less than 0.31 eV above the valence-band top its energy is below zero, so it would form until it had pushed the Fermi level back.", "At a charge of −1, −2 and −3, where it isn't stable, the last carriers may be the band's own, which only so small a cell holds near the defect. The level (+2/+1) lies inside r²SCAN's own valence band, and would leave the gap if it moved with that edge to HSE06's. Each charge's spin was chosen at a k-point that splits degenerate levels, and in PBEsol unless another came close there, so a higher one may be the true one. Only the nearest neighbours are listed, so longer bonds may be left out. HSE06 often makes so wide a gap too narrow, by a few tenths of an eV or, in the widest, by over 2 eV, so levels may lie further from one edge or both than is given, and one just inside the true gap may be missed. The edges' error also passes into the formation energies of charged states, and of those with a shallow or localised carrier."]}, "run_times": {"this_property": ["Our DFT code, r²SCAN single point (6 atoms, 100 k-points): 4 s on 4 vCPUs (AMD EPYC).", "Our DFT code, HSE06 single point with band energies (6 atoms, 100 k-points, bands at 1 k-point): 21 s on 16 vCPUs (AMD EPYC).", "Our DFT code, r²SCAN single point with band energies (6 atoms, 144 k-points, bands at 4 k-points): 4 s on 4 vCPUs (AMD EPYC).", "Our DFT code, r²SCAN DFPT Γ-point phonons, permittivity and Born charges with their ground state (6 atoms, 121 k-points, further k-points of its own for the field's response): 15 s on 16 vCPUs (AMD EPYC).", "pydefect, finite-size charge corrections, 38 runs: 2 to 3 s each on 4 vCPUs, summing to 83 s.", "Our DFT code, r²SCAN single point, 8 runs (48 atoms, 1 k-point): from 50 s to 12 min (spin-polarised, charged cell) on 4 vCPUs (Intel Xeon), summing to 37 min.", "Its runs, timed or not, include those on the perfect crystal, and any on an element, but not those behind its hull of competing phases."]}}